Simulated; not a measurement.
{"material": "amorphous As₂₃In₇S₇₀", "nominal_atomic_percent": {"As": 23.0, "In": 7.0, "S": 70.0}, "how_its_cells_were_made": "A learned potential (a NEP) cooled 6 melts of about 100 atoms (starting temperature 1200 K) at 0.7 K/ps, under 0.3 GPa, and another, PET-MAD, annealed them. VASP, in r²SCAN+rVV10 without spin, then relaxed each glass's atoms and volume at 0 K. The melts were cooled under a load, which was chosen to bring six trial glasses near their measured densities. So fast a quench leaves more disorder than a real glass has, and the composition may really crystallise or unmix.", "cell": "Number 3 of 5. One cell's values scatter about the glass's.", "atoms_in_the_cell": {"As": 23, "In": 7, "S": 70}, "structure": {"method": "A learned potential's quench, last relaxed in r²SCAN+rVV10 by our DFT code.", "cubic_cell_side_angstrom": 13.738, "positions_angstrom": {"As": [[1.21, 1.98, 7.73], [11.49, 5.31, 5.85], [6.19, 12.69, 9.76], [2.74, 8.8, 8.8], [1.28, 6.54, 5.54], [12.79, 4.86, 11.41], [2.66, 6.62, 12.16], [6.01, 9.26, 8.11], [5.94, 9.61, 1.6], [10.32, 13.7, 2.29], [6.95, 4.89, 10.31], [9.8, 8.0, 11.61], [10.23, 11.46, 4.89], [4.98, 1.14, 12.41], [8.44, 5.52, 3.75], [13.08, 6.66, 1.32], [5.51, 8.09, 12.57], [7.25, 2.35, 0.65], [7.43, 10.71, 12.41], [11.26, 0.94, 12.7], [2.34, 13.69, 5.54], [9.58, 6.38, 0.59], [12.9, 12.12, 6.52]], "In": [[6.87, 2.34, 7.96], [7.22, 5.72, 6.87], [6.81, 8.9, 4.74], [6.98, 12.8, 2.29], [6.82, 2.35, 4.09], [10.05, 4.1, 8.84], [6.0, 13.08, 6.03]], "S": [[1.94, 13.63, 7.89], [4.05, 10.45, 8.09], [5.64, 1.41, 1.98], [10.8, 4.01, 11.3], [2.11, 10.33, 1.99], [1.93, 8.7, 5.72], [3.67, 7.76, 0.1], [1.78, 4.95, 9.02], [5.41, 7.59, 6.71], [10.13, 11.47, 9.1], [1.07, 8.13, 11.41], [5.24, 1.82, 6.05], [7.11, 10.6, 6.6], [2.74, 1.1, 12.67], [6.35, 4.9, 4.44], [11.1, 11.64, 2.79], [0.85, 2.1, 2.22], [11.65, 9.24, 10.96], [3.04, 4.03, 3.9], [11.67, 12.61, 11.74], [11.24, 9.7, 9.03], [11.95, 10.21, 5.73], [0.61, 12.41, 4.78], [11.87, 2.65, 3.87], [7.72, 6.59, 1.9], [0.91, 9.27, 7.38], [11.06, 6.2, 2.31], [12.12, 0.18, 0.88], [0.08, 3.37, 12.87], [13.44, 1.55, 12.08], [12.76, 3.42, 5.53], [8.04, 2.88, 10.21], [0.44, 9.45, 2.79], [11.96, 5.61, 7.97], [4.4, 7.04, 10.8], [11.47, 1.82, 8.21], [2.76, 6.06, 3.87], [8.73, 3.51, 6.65], [4.9, 3.44, 12.28], [3.86, 12.11, 5.2], [8.61, 3.02, 2.27], [0.95, 12.19, 13.28], [2.48, 3.02, 9.31], [1.49, 12.24, 1.52], [7.81, 10.22, 2.73], [4.83, 8.68, 3.33], [13.13, 2.32, 9.16], [12.89, 3.34, 2.24], [12.88, 6.84, 4.89], [5.54, 4.47, 8.55], [2.66, 5.69, 7.4], [11.04, 13.33, 5.86], [2.42, 3.36, 2.03], [7.49, 13.59, 8.11], [5.95, 4.25, 0.15], [2.49, 12.84, 12.1], [8.82, 13.28, 0.68], [7.88, 13.68, 4.46], [7.61, 12.81, 11.49], [5.05, 11.66, 1.33], [11.56, 12.81, 9.7], [9.71, 8.6, 0.05], [8.69, 7.29, 5.27], [5.26, 10.26, 11.87], [2.05, 9.78, 10.7], [8.44, 6.21, 9.1], [4.92, 0.83, 10.12], [12.49, 6.61, 12.87], [8.11, 9.24, 10.78], [12.88, 8.94, 1.28]]}}, "density": {"method": "The volume that VASP's r²SCAN+rVV10 gave after the learned potential's quench.", "known_error": "It was about 4% under the measured density in 32 chalcogenide glasses and films.", "g_per_cm3": 3.06}, "thermal_conductivity": {"method": "Calculated by the harmonic theory of Allen and Feldman, in r²SCAN+rVV10 without spin, by our plane-wave PAW DFT code. That relaxed the cell's atoms again at its volume, to 0.003 eV/Å, and found its force constants by perturbation theory, at 300 eV and Γ. They were interpolated to 4×4×4 wavevectors. The long-ranged forces of the Born charges are left out in this cell, where the filled and empty levels at that k-point, which may be a defect's, lie within 0.5 eV, and the levels there are smeared by 0.05 eV. A mode's diffusivity sums its couplings to the others by the heat flux, and we gave that sum's delta function a Gaussian's standard deviation of 0.57 meV, which is four spacings of the lower half of the modes. The modes have Bose–Einstein statistics, and the structure is frozen at every temperature. Anharmonicity, the long free paths of sound waves, any electrons' heat and a film's interfaces are left out.", "known_error": "It usually reads low, and it failed its check on changes. For about 35 chalcogenide glasses and films at room temperature, it gave a median of about 0.75 of the measured value, and 0.6 to 1.15 for eight in ten. Most bulk selenides read about 0.7, as did Ge₂Sb₂Te₅, the best-measured film, while one laboratory's films and two Te-rich glasses mostly read high. It followed the changes among bulk Ge–Ga–Se glasses, but among like tellurides it did worse than assuming none. Other temperatures are unchecked, and many such glasses soften or crystallise below 600 K.", "cautions": ["Some of these results are doubtful; see the notes after them."], "at_300_k_w_per_m_k": 0.187, "along_x_y_and_z_at_300_k_w_per_m_k": [0.16, 0.201, 0.199], "by_temperature_w_per_m_k": {"100 K": 0.159, "150 K": 0.174, "200 K": 0.181, "250 K": 0.184, "300 K": 0.187, "400 K": 0.189, "500 K": 0.19, "600 K": 0.191}, "notes_on_the_results": {"cautions": ["In this cell, some interpolated modes away from Γ are imaginary, and are left out."]}}, "notes_on_the_results": {"remarks": ["One melt gave no relaxation. The relaxation stalled."]}, "run_times": ["r²SCAN+rVV10 relaxation, perturbation theory and Allen–Feldman sums in our DFT code (100 atoms): 560 s on 16 vCPUs (AMD EPYC)."]}